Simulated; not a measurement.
{"formula": "Tl4SrZn3F12", "space_group": "Im-3m", "property": "orbital make-up of the electronic states", "method": {"name": "r²SCAN, with Löwdin's projections of the states", "program": "our DFT code", "known_error": "In our tests on 61 crystals, our DFT code and VASP agreed within 0.05 eV on a centre and 1 point on a share nine times in ten, but another choice of orbitals often changes a share by 10 to 60% of itself, and typically moves a centre by 0.1 eV, or by 0.3 for an early metal's d and 0.7 for a metal's p."}, "notes": ["Our DFT code projects the states on free atoms' orbitals, made orthogonal by Löwdin's method, and our own script averages over energy, so counts and shares are approximate.", "A shell's centre is the mean energy of the middle 80% of its filled states, over all its element's atoms, and its marks are the means around their 10% and 90% points. Its count includes its share of the bonds, so a formally empty shell has one too.", "What a shell has below the lowest energy that is counted, as in the 2s bands of N, O and F, is left out, so its count can be short.", "In our tests against measurement (in arXiv:1505.05245 and arXiv:2007.11150), r²SCAN put the d states of Zn and Cd 1.6 to 3.2 eV too high.", "Energies are from the valence-band top, and states are counted down to −12 eV, or −17 for Tl 6s and Zn 3d. A shell may have gaps between its marks, so its centre is a mean and needn't be a level. Weight in a distant band can pull a mark far out, and the centre too.", "The shares of the highest filled and the lowest empty state are means over any states that are degenerate with them. Those within 0.3 eV can differ, since a flatter band nearby can outweigh that state.", "The rest of the states lies in shells that aren't named, such as most elements' outer s, or in no orbital, as between the atoms. Most metals' empty p shells aren't projected on, so their neighbours' counts and shares take in part of that weight.", "The empty d shell of Sr is projected on for the shares, and not for the counts.", "The d shell of Sr is wide enough to take in part of the neighbours' states, so its weight in the filled states can be too high.", "These states are calculated without spin–orbit coupling, which would split Tl 6p.", "The remaining notes are on the crystal's structure and ground state.", "Without spin–orbit coupling, the gap in r²SCAN of a halide of Tl or Pb is typically about 10% too narrow.", "With spin–orbit coupling a gap in r²SCAN is usually too narrow, so it needn't be nearer the real one than the gap without."], "values": {"filled_shells": {"Tl 6s": {"electrons_per_atom": 1.9, "centre_eV": -1.85, "lower_mark_eV": -4.4, "upper_mark_eV": -0.1}, "Tl 6p": {"electrons_per_atom": 0.4, "centre_eV": -2.74, "lower_mark_eV": -4.2, "upper_mark_eV": -1.3}, "Zn 3d": {"electrons_per_atom": 10.0, "centre_eV": -3.12, "lower_mark_eV": -4.5, "upper_mark_eV": -1.1}, "F 2p": {"electrons_per_atom": 5.7, "centre_eV": -2.43, "lower_mark_eV": -4.4, "upper_mark_eV": -0.8}}, "shares_within_0.3_eV_of_the_valence_band_top_percent": {"F 2p": 53, "Tl 6s": 32, "Zn 3d": 13, "the rest": 1}, "shares_within_0.3_eV_of_the_conduction_band_bottom_percent": {"Tl 6p": 74, "F 2p": 7, "Sr 4d": 2, "Tl 6s": 1, "the rest": 16}, "shares_of_the_highest_filled_state_percent": {"Tl 6s": 51, "F 2p": 45, "Zn 3d": 3, "Sr 4d": 1, "the rest": 1}, "shares_of_the_lowest_empty_state_percent": {"Tl 6p": 78, "F 2p": 6, "the rest": 16}}, "structure": {"cell": {"a": 8.525}, "sites": [["Tl", "8c", 0.25, 0.25, 0.25], ["Sr", "2a", 0, 0, 0], ["Zn", "6b", 0, 0.5, 0.5], ["F", "12d", 0.25, 0, 0.5], ["F", "12e", 0.2731, 0, 0]], "relaxed_in": "r²SCAN", "starting_structure": "a calculated one from the Alexandria database"}, "ground_state": {"method": "r²SCAN", "program": "our DFT code", "energy_above_hull_meV_per_atom": 38, "magnetic_order": "none"}, "run_times": {"this_property": ["Our DFT code, r²SCAN single point with density of states, 2 runs (20 atoms, 4×4×4 k-mesh, 9×9×9 k-mesh for the density of states): 24 s each on 16 vCPUs (Intel Xeon).", "Of these, the runs added for the analysis of the shells (methods run: r²SCAN) used 6.4 vCPU-minutes.", "Of these, the runs added for the analysis of the band edges (methods run: r²SCAN) used 6.4 vCPU-minutes.", "A calculation may also rest on runs that weren't added for it."]}}